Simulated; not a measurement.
{"formula": "GeSe2", "space_group": "I-42d", "property": "a dopant's or impurity's charge states, levels and formation energy", "of": {"defect": "Ba on Ge's site"}, "series": ["Guests on Ge's site in GeSe2 (I-42d)", "Ba on Ge's site in different crystals"], "results": {"r²SCAN+rVV10": {"method": {"name": "r²SCAN+rVV10 supercell at one k-point, searched from several starting structures in PBEsol, corrected for its size, and set against HSE06's band edges, with the energies of the states that are stable or nearly so from a larger supercell of 96 atoms", "program": "VASP 6.6.1 for the supercells and the alignment of the band edges, and our DFT code for the host's permittivities, gap in HSE06 and competing phases, with our own scripts for the search, the relaxations and the size correction", "known_error": "As it's run here, against 16 measured levels of s and p elements on a site (12 in Si or Ge), this method was 0.09 eV off on average, or 7% of the gap (34% at worst), where guessing mid-gap is 31% off. That passed our mark. It gave no value for 2 more. The tests of the method as it's run here weren't blind: the calculation, and our rules for which values count, were refined after results on those cases had been seen, though nothing was fitted to them. Localised holes have come out as much as 0.8 eV too deep, which for Zn in Ga₂O₃ was 108% of the measured depth. Formation energies were checked only for 8 interstitial 3d metals in Si, and were 0.43 eV (16%) from measured ones on average, and mostly too low.", "formation_energies": "They are VASP's, all lowered by 0.03 eV, which is our DFT code's difference from it on single points at a charge of 0, each with its own elements. That is because VASP's PAW files here are lighter."}, "values": {"host_band_gap_in_HSE06_eV": 2.38, "stable_charges": null, "transition_levels": [{"charges": "+2/+1", "above_valence_band_eV": 0.51, "below_conduction_band_eV": 1.86}, {"charges": "+1/0", "above_valence_band_eV": 0.71, "below_conduction_band_eV": 1.66}, {"charges": "0/-1", "above_valence_band_eV": null, "below_conduction_band_eV": null}, {"charges": "-1/-2", "above_valence_band_eV": null, "below_conduction_band_eV": null}], "formation_energy_with_fermi_level_at_valence_band_top_eV": {"+4": 2.06, "+3": 1.93, "+2": 1.82, "+1": 2.34, "0": 3.05, "-1": null, "-2": 5.62}, "formation_energy_with_fermi_level_in_mid_gap_eV": null, "growth_for_these_energies": {"favours_the_defect": "most", "chemical_potentials_from_elements_at_0_K_eV": {"Ba": -5.19, "Ge": -0.9}, "in_equilibrium_with": ["elemental Se", "solid BaGeSe₃ (structure by analogy)"]}, "unpaired_electrons": {"+2": 0, "+1": 1, "0": 0, "-1": 1, "-2": 0}}, "bader_charges": {"method": "Bader's partition of r²SCAN+rVV10's density in our DFT code, on VASP's structures and spins, in units of e. They are usually much smaller than formal charges.", "by_the_cell's_charge": {"+2": {"guest": 1.48, "atom_that_it_replaces": 1.01, "nearest_neighbours": [{"element": "Ge", "count": 1, "mean_charge": 1.01, "in_the_perfect_crystal": 1.01}, {"element": "Se", "count": 9, "mean_charge": -0.48, "in_the_perfect_crystal": -0.5}]}, "+1": {"guest": 1.47, "atom_that_it_replaces": 1.01, "nearest_neighbours": [{"element": "Se", "count": 6, "mean_charge": -0.56, "in_the_perfect_crystal": -0.5}]}, "0": {"guest": 1.44, "atom_that_it_replaces": 1.01, "nearest_neighbours": [{"element": "Se", "count": 6, "mean_charge": -0.59, "in_the_perfect_crystal": -0.5}]}, "−2": {"guest": 1.4, "atom_that_it_replaces": 1.01, "nearest_neighbours": [{"element": "Se", "count": 4, "mean_charge": -0.75, "in_the_perfect_crystal": -0.5}]}}}, "second_code": {"method": "Our DFT code repeated the stable states in r²SCAN+rVV10 as single points on VASP's structures and spins, with its own PAW files and its own energies of the elements. It then searched each for a lower electronic state, with the spin free and the atoms held. The structures, the band edges, any change in a larger supercell and any hydrogen-like estimate are taken from the first calculation, so those aren't checked.", "levels_above_valence_band": {"(+2/+1)": {"VASP_eV": 0.51, "dft_eV": 0.51, "difference_as_percent_of_the_gap": 0.1}, "(+1/0)": {"VASP_eV": 0.71, "dft_eV": 0.7, "difference_as_percent_of_the_gap": -0.3}}, "search_by_charge": {"+2": "It found no state more than 0.05 eV lower.", "+1": "It found no state more than 0.05 eV lower.", "0": "It found no state more than 0.05 eV lower.", "−2": "It found no state more than 0.05 eV lower."}}, "g0w0": {"method": "Our DFT code ran G₀W₀ from r²SCAN, without spin–orbit coupling, on the host's own cell, with a k-mesh of 4×4×4, and on the defect's closed shells, with the supercell's 48 sites and one k-point. A closed shell's quasiparticle gives the level with the atoms held, and our own code corrects that for the cell's size, taking its charge as a point. VASP's energy of the relaxation that follows is added where an electron leaves, and subtracted where one arrives. A level that takes several electrons at once is the mean of its steps. These levels weren't converged in the cell's size or checked against measurements, and a d or f level can depend strongly on the functional from which G₀W₀ starts.", "host's_gap_eV": 2.7, "levels": {"(+1/0)": {"r²SCAN+rVV10's_level_as_percent_of_HSE06's_gap": 30, "G₀W₀'s_level_above_its_valence_band_eV": 0.79, "as_percent_of_its_gap": 29, "steps": [{"from_charge": 0, "to_charge": 1, "G₀W₀'s_level_with_the_atoms_held_eV": 0.32, "r²SCAN+rVV10's_relaxation_energy_eV": 0.3, "change_in_a_larger_supercell_eV": 0.17}]}}}}, "HSE06": {"method": {"name": "HSE06 supercell at one k-point, with the atoms relaxed from where r²SCAN+rVV10 left them after a search in PBEsol, and also from where the other hybrid did, and corrected for its size, with r²SCAN+rVV10's changes of energy in a larger supercell of 96 atoms", "program": "Our DFT code, after the semilocal runs in VASP 6.6.1, with our own scripts for the search, the relaxations and the size correction", "known_error": "As it's run here, against 18 measured levels of s and p elements on a site (13 in Si or Ge), this method was 0.08 eV off on average, or 9% of the gap (36% at worst), and mostly too high, where guessing mid-gap is 32% off. That passed our mark. The tests of the method as it's run here weren't blind: the calculation, and our rules for which values count, were refined after results on those cases had been seen, though nothing was fitted to them. It usually binds a localised hole less deeply than the study in r²SCAN does."}, "values": {"host_band_gap_eV": 2.45, "stable_charges": null, "transition_levels": [{"charges": "+2/+1", "above_valence_band_eV": 0.61, "below_conduction_band_eV": 1.83}, {"charges": "+1/0", "above_valence_band_eV": 0.7, "below_conduction_band_eV": 1.75}, {"charges": "0/-2", "above_valence_band_eV": null, "below_conduction_band_eV": null}]}}, "DD-RSH-CAM": {"method": {"name": "DD-RSH-CAM supercell at one k-point, with the atoms relaxed from where r²SCAN+rVV10 left them after a search in PBEsol, and also from where the other hybrid did, and corrected for its size, with r²SCAN+rVV10's changes of energy in a larger supercell of 96 atoms", "program": "Our DFT code, after the semilocal runs in VASP 6.6.1, with our own scripts for the search, the relaxations and the size correction", "known_error": "As it's run here, against 16 measured levels of s and p elements on a site (13 in Si or Ge), this method was 0.10 eV off on average, or 10% of the gap (42% at worst), and mostly too high, where guessing mid-gap is 31% off. That passed our mark. It gave no value for 2 more. The tests of the method as it's run here weren't blind: the calculation, and our rules for which values count, were refined after results on those cases had been seen, though nothing was fitted to them. Localised holes have come out over 1 eV too deep, which for Li in MgO is over 150% of the measured depth."}, "values": {"host_band_gap_eV": 2.85, "stable_charges": null, "transition_levels": [{"charges": "+4/+2", "above_valence_band_eV": 0.16, "below_conduction_band_eV": 2.69}, {"charges": "+2/+1", "above_valence_band_eV": 0.77, "below_conduction_band_eV": 2.08}, {"charges": "+1/0", "above_valence_band_eV": 0.92, "below_conduction_band_eV": 1.93}, {"charges": "0/-2", "above_valence_band_eV": null, "below_conduction_band_eV": null}]}}}, "agreement": "This defect has no settled list of stable charges in r²SCAN+rVV10, HSE06 or DD-RSH-CAM, so the functionals aren't compared on those, or on whether it has donor or acceptor levels. Of the levels that can be compared, (+2/+1) differs most: r²SCAN+rVV10, HSE06 and DD-RSH-CAM put it 21%, 25% and 27% of the way up their gaps, and differ by 6% of the gap. Levels that aren't settled in r²SCAN+rVV10, HSE06 and DD-RSH-CAM are left out of this comparison, and may differ more. These results aren't independent: the hybrids start from r²SCAN+rVV10's structures and spins, or from each other's, and try no other charge, and r²SCAN+rVV10 takes HSE06's band edges.", "explaining_quantities": {"about": "These are for the first supercell, and the charges that came out stable, except those whose energy is only an estimate. Each functional relaxes from the last one's structure, and stops once it's predicted to gain under 8 meV more (16 in r²SCAN, after its first step), so distances may be a few hundredths of an Å off its own minimum, or still the last one's. One k-point can split bonds that should be equal, by as much as 6% for a soft centre in a narrow gap, and so a splitting of that size doesn't show a real distortion. A guest's move off its site may be false too. Orbitals are Kohn–Sham ones at the supercell's one k-point, which misses the band edges, and count from that functional's own valence-band top with no correction for the cell's charge, so they aren't transition levels. The nearest atoms needn't all be bonded.", "host_band_edges_on_r²SCAN+rVV10's_structure_with_the_mean_potentials_aligned": {"r²SCAN+rVV10": {"valence_band_top_eV": 0.0, "conduction_band_bottom_eV": 1.8}, "HSE06": {"valence_band_top_eV": -0.28, "conduction_band_bottom_eV": 2.09}}, "host_static_permittivity_in_r²SCAN_principal_values": [9.4, 9.4, 10.5], "r²SCAN+rVV10": {"moments_and_shares": "within VASP's atomic spheres", "nearest_atoms_of_the_replaced_atom_Å": {"Se": [2.37, 2.37, 2.37, 2.37]}, "by_charge": {"+2": {"is_settled": false, "nearest_atoms_Å": {"Se": [3.2, 3.21, 3.26, 3.26, 3.32, 3.42, 3.56, 3.77, 3.83], "Ge": [3.8]}, "guest_off_its_site_Å": 2.18, "largest_move_of_a_host_atom_Å": 1.88, "the_cell's_moment_μB": 0, "highest_filled_orbital": {"eV": 0.32, "percent_on_the_guest": 1}, "lowest_empty_orbital": {"eV": 1.35, "percent_on_the_guest": 1}}, "+1": {"is_settled": false, "nearest_atoms_Å": {"Se": [3.08, 3.1, 3.27, 3.29, 3.3, 3.35, 3.81], "Ge": [3.79]}, "guest_off_its_site_Å": 2.76, "largest_move_of_a_host_atom_Å": 1.41, "the_cell's_moment_μB": 1, "moment_on_the_guest_μB": 0.01, "highest_filled_orbital": {"eV": 0.22, "percent_on_the_guest": 0}, "lowest_empty_orbital": {"eV": 0.66, "percent_on_the_guest": 2}}, "0": {"is_settled": false, "nearest_atoms_Å": {"Se": [3.0, 3.08, 3.23, 3.31, 3.36, 3.36], "Ge": [3.72]}, "guest_off_its_site_Å": 3.1, "largest_move_of_a_host_atom_Å": 1.3, "the_cell's_moment_μB": 0, "highest_filled_orbital": {"eV": 0.22, "percent_on_the_guest": 1}, "lowest_empty_orbital": {"eV": 1.95, "percent_on_the_guest": 0}}, "-2": {"is_settled": false, "nearest_atoms_Å": {"Se": [3.04, 3.04, 3.05, 3.06]}, "guest_off_its_site_Å": 0.12, "largest_move_of_a_host_atom_Å": 0.79, "the_cell's_moment_μB": 0, "highest_filled_orbital": {"eV": 0.28, "percent_on_the_guest": 2}, "lowest_empty_orbital": {"eV": 2.06, "percent_on_the_guest": 0}}}}, "HSE06": {"moments_and_shares": "Hirshfeld's and Voronoi's, in our DFT code", "nearest_atoms_of_the_replaced_atom_Å": {"Se": [2.36, 2.36, 2.36, 2.36]}, "by_charge": {"+2": {"is_settled": false, "nearest_atoms_Å": {"Se": [3.19, 3.2, 3.2, 3.28, 3.31, 3.4, 3.56, 3.73, 3.85], "Ge": [3.8]}, "guest_off_its_site_Å": 2.19, "largest_move_of_a_host_atom_Å": 1.89, "the_cell's_moment_μB": 0, "highest_filled_orbital": {"eV": 0.31, "percent_on_the_guest": 1}, "lowest_empty_orbital": {"eV": 1.96, "percent_on_the_guest": 1}}, "+1": {"is_settled": false, "nearest_atoms_Å": {"Se": [3.09, 3.14, 3.24, 3.25, 3.3, 3.38, 3.85], "Ge": [3.77]}, "guest_off_its_site_Å": 2.68, "largest_move_of_a_host_atom_Å": 1.47, "the_cell's_moment_μB": 1, "moment_on_the_guest_μB": 0.05, "highest_filled_orbital": {"eV": 0.25, "percent_on_the_guest": 1}, "lowest_empty_orbital": {"eV": 1.23, "percent_on_the_guest": 4}}, "0": {"is_settled": false, "nearest_atoms_Å": {"Se": [3.0, 3.1, 3.22, 3.29, 3.34, 3.35], "Ge": [3.7]}, "guest_off_its_site_Å": 3.03, "largest_move_of_a_host_atom_Å": 1.24, "the_cell's_moment_μB": 0, "highest_filled_orbital": {"eV": 0.27, "percent_on_the_guest": 1}, "lowest_empty_orbital": {"eV": 2.63, "percent_on_the_guest": 0}}, "-2": {"is_settled": false, "nearest_atoms_Å": {"Se": [3.03, 3.04, 3.04, 3.04]}, "guest_off_its_site_Å": 0.11, "largest_move_of_a_host_atom_Å": 0.8, "the_cell's_moment_μB": 0, "highest_filled_orbital": {"eV": 0.29, "percent_on_the_guest": 2}, "lowest_empty_orbital": {"eV": 2.73, "percent_on_the_guest": 1}}}}, "DD-RSH-CAM": {"moments_and_shares": "Hirshfeld's and Voronoi's, in our DFT code", "nearest_atoms_of_the_replaced_atom_Å": {"Se": [2.36, 2.36, 2.36, 2.36]}, "by_charge": {"+4": {"is_settled": false, "nearest_atoms_Å": {"Se": [3.23, 3.29, 3.29, 3.31, 3.34, 3.49, 3.57, 3.81], "Ge": [4.0]}, "guest_off_its_site_Å": 2.32, "largest_move_of_a_host_atom_Å": 1.99, "the_cell's_moment_μB": 0, "highest_filled_orbital": {"eV": -0.08, "percent_on_the_guest": 1}, "lowest_empty_orbital": {"eV": 2.48, "percent_on_the_guest": 2}}, "+2": {"is_settled": false, "nearest_atoms_Å": {"Se": [3.19, 3.19, 3.21, 3.29, 3.31, 3.4, 3.56, 3.72, 3.86], "Ge": [3.8]}, "guest_off_its_site_Å": 2.19, "largest_move_of_a_host_atom_Å": 1.9, "the_cell's_moment_μB": 0, "highest_filled_orbital": {"eV": 0.35, "percent_on_the_guest": 1}, "lowest_empty_orbital": {"eV": 2.33, "percent_on_the_guest": 2}}, "+1": {"is_settled": false, "nearest_atoms_Å": {"Se": [3.09, 3.15, 3.2, 3.2, 3.23, 3.46, 3.73, 3.81], "Ge": [3.71]}, "guest_off_its_site_Å": 2.4, "largest_move_of_a_host_atom_Å": 1.51, "the_cell's_moment_μB": 1, "moment_on_the_guest_μB": 0.04, "highest_filled_orbital": {"eV": 0.29, "percent_on_the_guest": 1}, "lowest_empty_orbital": {"eV": 1.66, "percent_on_the_guest": 3}}, "0": {"is_settled": false, "nearest_atoms_Å": {"Se": [3.01, 3.1, 3.21, 3.28, 3.35, 3.35], "Ge": [3.69]}, "guest_off_its_site_Å": 3.01, "largest_move_of_a_host_atom_Å": 1.22, "the_cell's_moment_μB": 0, "highest_filled_orbital": {"eV": 0.3, "percent_on_the_guest": 1}, "lowest_empty_orbital": {"eV": 3.04, "percent_on_the_guest": 1}}, "-2": {"is_settled": false, "nearest_atoms_Å": {"Se": [3.03, 3.04, 3.04, 3.04]}, "guest_off_its_site_Å": 0.1, "largest_move_of_a_host_atom_Å": 0.79, "the_cell's_moment_μB": 0, "highest_filled_orbital": {"eV": 0.32, "percent_on_the_guest": 2}, "lowest_empty_orbital": {"eV": 3.16, "percent_on_the_guest": 1}}}}}, "structure": {"host": {"relaxed_in": "r²SCAN+rVV10", "relaxed_by": "our DFT code", "cell": {"a": 5.793, "c": 9.642}, "sites": [["Ge", "4a", 0, 0, 0], ["Se", "8d", 0.2477, 0.25, 0.125]], "starting_structure": "a calculated one from the Materials Project"}, "defect_in_r²SCAN+rVV10": {"supercell_vectors_Å": [[-11.586, 0.0, 0.0], [0.0, -11.586, 0.0], [-5.793, -5.793, 9.642]], "the_16_nearest_atoms_from_the_guest_by_charge_Å": {"+2, not settled": [["Se", 1.85, -0.32, -2.59], ["Se", 1.23, -0.8, 2.85], ["Se", 1.56, -2.87, -0.05], ["Se", -3.19, -0.03, 0.69], ["Se", 1.69, 2.83, 0.38], ["Se", -1.53, 2.41, -1.89], ["Se", -0.61, -2.32, 2.63], ["Se", -1.22, 2.48, 2.56], ["Ge", 3.18, -1.75, -1.14], ["Se", -1.57, -2.96, -1.85], ["Ge", -3.5, -1.83, -0.95], ["Ge", 0.09, 1.02, 3.96], ["Ge", 0.13, 4.2, 1.55], ["Ge", -2.96, 1.04, -3.25], ["Se", 4.51, -0.27, 0.21], ["Se", -1.37, -0.27, -4.39]], "+1, not settled": [["Se", 2.84, 0.19, 1.18], ["Se", -2.12, 0.63, -2.18], ["Se", -0.97, 0.9, 2.99], ["Se", -1.42, 2.92, 0.53], ["Se", -1.63, -2.69, 1.01], ["Se", 1.7, -2.52, -1.41], ["Ge", -3.2, 1.97, -0.45], ["Se", 1.72, 3.12, -1.35], ["Ge", 3.48, 1.8, -0.38], ["Se", 1.44, 0.3, -3.66], ["Se", 0.84, 2.47, 2.99], ["Ge", 3.14, -1.06, -2.69], ["Se", 1.35, -2.48, 3.21], ["Ge", 0.02, -0.85, 4.39], ["Se", -4.39, 0.38, 0.9], ["Ge", -3.13, -1.37, -2.94]], "0, not settled": [["Se", 2.64, 0.45, 1.34], ["Se", -2.06, 0.9, -2.1], ["Se", -1.47, -2.55, 1.33], ["Se", 1.86, -2.48, -1.17], ["Se", -1.2, 3.05, 0.75], ["Se", -0.77, 1.06, 3.1], ["Ge", -3.02, 2.16, -0.22], ["Se", 1.59, 0.39, -3.38], ["Se", 1.92, 3.34, -1.14], ["Ge", 3.56, 1.92, -0.1], ["Ge", 3.3, -0.97, -2.39], ["Ge", -2.99, -1.19, -2.71], ["Se", 1.02, 2.65, 3.19], ["Se", -4.14, 0.53, 1.12], ["Se", -1.18, -2.54, -3.45], ["Se", 1.52, -2.35, 3.5]], "-2, not settled": [["Se", -1.95, 1.96, -1.26], ["Se", 1.98, 1.79, 1.46], ["Se", 1.93, -2.05, -1.17], ["Se", -1.96, -1.92, 1.35], ["Se", 1.48, 1.1, -3.34], ["Ge", 3.03, -0.45, -2.33], ["Se", -1.5, -1.27, -3.32], ["Ge", -3.05, 0.33, -2.37], ["Ge", 0.36, 2.92, 2.55], ["Se", 1.2, -1.56, 3.45], ["Ge", -0.39, -3.08, 2.48], ["Se", -1.23, 1.38, 3.54], ["Se", -1.29, 4.21, 1.36], ["Se", 4.33, 1.22, -1.18], ["Se", 1.42, 4.28, -1.23], ["Se", -4.34, -1.34, -1.19]]}}}, "notes": {"on all the methods": ["Charges from +4 to −2 were calculated, in a supercell of 48 atoms whose images lie 11.6 Å apart. There, at one mean-value k-point, away from Γ, VASP relaxed 127 defect structures with PBEsol, and then, with r²SCAN+rVV10, the best at each charge that the defect held. A relaxation stops, often at its first step in the second functional, once it is predicted to gain under 4 meV more in the first or 8 meV in the second (16 after its first step), and that gain is counted. One that runs out of steps may have up to 50 meV left. The size correction (after Kumagai and Oba) uses a static permittivity of 9.4 to 10.5 by axis. Of the structures in PBEsol, 76 began from random distortions, at charges of +4, +3, +2, +1, 0, −1 and −2, and 18 of these came to no usable end. Where PBEsol left other forms near the best there, the lowest few were relaxed in r²SCAN+rVV10 too. Last, eleven in PBEsol began from the best structure of a nearby charge. That stage, with its finds carried to nearby charges, lowered the first supercell's own state by 0.37 eV at +4, 0.10 eV at +2 and 0.15 eV at −1. Since the first supercell's size can decide between close structures, three more of them, at charges of +2, +1 and 0, were relaxed in r²SCAN+rVV10 in a larger one too. No clearly lower state came of that.", "Only the nearest neighbours are listed, so longer bonds may be left out.", "Every value leaves out spin–orbit coupling, which in r²SCAN+rVV10 narrows the host's gap by 0.06 eV (4%).", "The host was relaxed with its symmetry kept. On a coarser k-mesh that both codes took, VASP's gap with the supercell's PAW files differs from our DFT code's in HSE06 by +0.000 eV (+0.0%), and in DD-RSH-CAM by −0.019 eV (−0.7%).", "DD-RSH-CAM's share of exact exchange comes from the electronic permittivity in r²SCAN, and wasn't made self-consistent. Fitted to the screening in the random-phase approximation on r²SCAN's bands, its inverse range is 1.19 Å⁻¹.", "The search can still miss a lower structure. In 91 settled defects of a random sample, twelve further random starting structures at each charge that they held lowered the least energy at some Fermi level by over 0.1 eV in 11, in r²SCAN's first supercell. The median of those falls was 0.4 eV (17% of the gap), and the largest 1.9 eV. Counting unstable charges too, 27 of 424 states fell by over 0.1 eV. This record's values include no such further random structures.", "At a charge of +4, +2 and −1, the stage with random starts replaced the search's earlier state, for a gain of under 0.5 eV. That earlier state may not have gone on to any larger supercell or hybrid, where it could be the lower. ", "To scale any error here, 0.1 eV is 4.2% of this crystal's gap in HSE06. The tests and other runs of ours that the methods' notes cite mostly used earlier builds of the programs."], "on r²SCAN+rVV10": ["Aligned by the mean electrostatic potential, HSE06's valence-band top lies 0.28 eV below r²SCAN+rVV10's, and its conduction-band bottom 0.29 eV above r²SCAN+rVV10's, whose gap is 1.80 eV with the supercell's settings. Unless it is said below, a deep level stays put while those edges move, so its depth changes by that edge's shift.", "With r²SCAN+rVV10, VASP also relaxed the states that are stable or nearly so in a larger supercell, of 96 atoms whose images lie 15.1 Å apart, and corrected them likewise. That changed their energies by +0.33 eV at +4, +0.24 eV at +3, +0.16 eV at +2, +0.11 eV at +1, +0.28 eV at 0, +0.05 eV at −1, −0.09 eV at −1 with the hole trapped and 0.00 eV at −2. The results include those changes, while the structures and the relaxation that follows a capture are the first cell's. Any other charge takes the change of the nearest one that was repeated without a trapped carrier. Counting from the valence-band top, the first cell alone gave (+2/0) at 0.55 eV; (0/−2) at 1.42 eV. Not all of that is settled. A still larger cell might move (+1/0), (0/−2) and the formation energy by up to as much again, either way.", "At a charge of −2, it has 4 Se at 3.05 Å, where Ge had 4 Se at 2.37 Å, and 4 Se atoms have moved 0.6 to 0.8 Å away from the defect's site. At a charge of 0, it has 6 Se at 3.00 to 3.36 Å, where Ge had 4 Se at 2.37 Å (of which 1 Se is now 4.27 Å away), and lies 3.1 Å off the site, and 3 Se atoms have moved 1.0 to 1.3 Å off their sites, and two Se have formed a bond of 2.39 Å. At a charge of +1, with one unpaired electron and 72% of the atoms' spin on two Se, it has 6 Se at 3.08 to 3.35 Å, where Ge had 4 Se at 2.37 Å (of which 1 Se is now 3.97 Å away), and lies 2.8 Å off the site, and one Se atom has moved 1.4 Å away from the defect's site, and two Se have formed a bond of 2.40 Å. At a charge of +2, it has 9 Se at 3.20 to 3.83 Å and 1 Ge at 3.80 Å, where Ge had 4 Se at 2.37 Å and 1 Ge at 3.77 Å, and lies 2.2 Å off the site, and one Se atom has moved 1.9 Å away from the defect's site, and two Se have formed a bond of 2.38 Å.", "At a charge of +4 it or the atoms near it can rearrange, but the best such structure that was found misses being stable by 0.23 eV where it comes nearest: it has 8 Se at 3.23 to 3.77 Å, where Ge had 4 Se at 2.37 Å (of which 1 Se is now 4.13 Å away), and lies 2.3 Å off the site, and one Se atom has moved 2.0 Å away from the defect's site, and two Se have formed a bond of 2.36 Å.", "The following capture's numbers are only for information, and aren't settled, since the energy of one of its two charges isn't. At a charge of −1 the defect can capture an electron from the conduction-band bottom, which frees 1.11 eV. The atoms then move, by 6.7 amu^½ Å in mass-weighted distance, and give 0.49 eV to phonons, so the emission peaks at 0.62 eV. Of that relaxation, 0.06 eV is the correction for the cell's size, mostly for the ions' polarisation beyond it. The motion and its forces are only those within the cell. By the forces that set off that motion, the phonons' mean energy is 22 meV, and so the Huang–Rhys factor is 22. That makes the band 0.24 eV wide at half its height in the cold, and 0.38 eV at 300 K. The two states' parabolas cross 0.20 eV up, which is the classical barrier to capture without light. Any error in HSE06's gap passes into these energies. This capture is at the level (−1/−2), 1.26 eV above the valence-band top and 1.11 eV below the conduction-band bottom. That isn't among the levels above, since the state at a charge of −1 misses being stable by 0.02 eV where it comes nearest. In that state the hole traps itself. It is shared by two Se, which close from 3.65 to 3.09 Å and hold 45% and 28% of its orbital.", "At a charge of +4, 0, −1 and −2 at least one starting structure didn't settle, or moved atoms too far out for this cell, and is left out. At a charge of −1 the search's last stage found a form 0.2 eV lower in PBEsol. It isn't counted, since it moved atoms too far out for this cell, may have distorted the crystal as a whole, or didn't settle in r²SCAN+rVV10, so such a state isn't ruled out, and the energy and levels at that charge may be off by as much.", "At a charge of −1 a lower form was found that couldn't be counted, so its energy and levels aren't settled. That charge may be the lowest in mid-gap, so the energy there isn't settled.", "These numbers aren't settled, and are only for information. The charges that came out stable are +2, +1, 0 and −2. With the Fermi level at the valence-band top, the formation energy came out at 4.35 eV at a charge of −1. A localised carrier's energy is from an orbital of the distorted cell without it, and moves with its band edge from r²SCAN to HSE06. Counted from the valence-band top, the runs put the level (0/−2) at 1.28 eV. In mid-gap the formation energy came out at 3.05 eV.", "The supercell's shape and volume were held, and the strain around this Ba reaches its images, so the formation energies may be too high or too low.", "The size correction reaches 3.0 eV in the first supercell, so the energy at a charge of +4 and +3 is less sure. The charge +1 is stable by only 0.10 eV, which is within this method's error, so it may not be stable at all.", "The chemical potentials rest on energies at 0 K in r²SCAN+rVV10, by our DFT code, of the elements, the host and any competing phases, each relaxed within its symmetry and searched for lower magnetic states in small cells. Those phases were picked from lists of known and predicted crystals by earlier calculations and learned potentials' estimates, so one may have been missed. Unmeasured cells that seem to be only the host with a little of the guest weren't counted.", "The potentials depend on a compound of which our lists have no measured structure. If it isn't really so stable, the defect would usually cost less.", "At a charge of 0, +1 and +2 it has moved so far that it is really an interstitial beside a vacancy.", "This Ba has no valence electron left to give once the defect's charge is −2, so at 0 and +2 the further holes are on the host's atoms."], "on HSE06": ["Our DFT code then relaxed the perfect cell and nine of the defect's structures in HSE06, on the same lattice but without dispersion forces. The perfect cell's atoms moved by up to 0.02 Å, which gained 0.05 eV, and the defect's structures were given the same moves beforehand. The valence-band top and the gap of 2.44 eV are HSE06's by our DFT code for the crystal's own cell, whose atoms were relaxed likewise, but on a k-mesh and with its symmetry kept. That widened the gap by 0.07 eV.", "The study in r²SCAN has these doubts. At a charge of −1 a lower form was found that couldn't be counted, so its energy and levels aren't settled. That charge may be the lowest in mid-gap, so the energy there isn't settled. The hybrid started only from its structures and what those became in the other hybrid, so a level beside a charge of −1 isn't settled here either.", "At each structure's end our DFT code searched for a lower electronic state, with the net spin free. The atoms were held in that search, so it can miss a state that is lower only once they have moved. For the states that count it found none more than 0.03 eV lower.", "At a charge of +1 the defect was also relaxed from the structure and spin that it has in DD-RSH-CAM, which gave no clearly lower state that it holds tightly.", "With r²SCAN+rVV10, VASP also relaxed the states that are stable or nearly so in a larger supercell, of 96 atoms whose images lie 15.1 Å apart, and corrected them likewise. That changed their energies by +0.33 eV at +4, +0.24 eV at +3, +0.16 eV at +2, +0.11 eV at +1, +0.28 eV at 0, −0.09 eV at −1 and 0.00 eV at −2. HSE06 wasn't run in that cell, and its energies at those charges are given the same changes. A still larger cell might move a level by up to as much again, either way. Any other charge takes the change of the nearest one that was repeated without a trapped carrier. Where its own hole is spread and not trapped, that state takes the change of the one without it.", "As the Fermi level rises through the gap, the defect's charge seems to go from +2 to +1, then 0, then −2. (+2/+1) lies 0.61 eV above the valence-band top and 1.83 eV below the conduction-band bottom. (+1/0) lies 0.70 eV above the valence-band top and 1.75 eV below the conduction-band bottom. (0/−2) isn't settled, and came out 1.42 eV above the valence-band top and 1.03 eV below the conduction-band bottom. It takes more than one electron at once, but there the charge −1 lies 0.03 eV higher, so near that a negative U isn't shown.", "Counting from the valence-band top, the study from r²SCAN+rVV10's energies, in HSE06's gap of 2.38 eV on r²SCAN's structure, has (+2/+1) at 0.51 eV; (+1/0) at 0.71 eV; (0/−2) at 1.28 eV. Not all of that study's levels are settled.", "At a charge of −2, it has 4 Se at 3.04 Å, where Ge had 4 Se at 2.36 Å, and 4 Se atoms have moved 0.6 to 0.8 Å away from the defect's site. At a charge of 0, it has 6 Se at 3.00 to 3.35 Å, where Ge had 4 Se at 2.36 Å (of which 1 Se is now 4.19 Å away), and lies 3.0 Å off the site, and 3 Se atoms have moved 1.0 to 1.2 Å off their sites, and two Se have formed a bond of 2.36 Å. At a charge of +1, with one unpaired electron and 69% of the atoms' spin on two Se, it has 6 Se at 3.09 to 3.38 Å, where Ge had 4 Se at 2.36 Å (of which 1 Se is now 3.89 Å away), and lies 2.7 Å off the site, and one Se atom has moved 1.5 Å away from the defect's site, and two Se have formed a bond of 2.36 Å. At a charge of +2, it has 9 Se at 3.19 to 3.85 Å and 1 Ge at 3.80 Å, where Ge had 4 Se at 2.36 Å and 1 Ge at 3.77 Å, and lies 2.2 Å off the site, and one Se atom has moved 1.9 Å away from the defect's site, and two Se have formed a bond of 2.36 Å.", "At a charge of +4 it can rearrange, but the best such structure that was found misses being stable by 0.07 eV where it comes nearest: it has 8 Se at 3.23 to 3.81 Å, where Ge had 4 Se at 2.36 Å (of which 1 Se is now 4.20 Å away), and lies 2.3 Å off the site, and one Se atom has moved 2.0 Å away from the defect's site, and two Se have formed a bond of 2.35 Å.", "The defect's own relaxation in HSE06 gained 0.05 eV at +4, 0.05 eV at +3, 0.03 eV at +2, 0.05 eV at +1, 0.05 eV at 0, 0.03 eV at −1 and 0.02 eV at −2.", "The following capture's numbers are only for information, and aren't settled, since one of its two states isn't counted as stable. At a charge of −1 the defect can capture an electron from the conduction-band bottom, which frees 1.06 eV. The atoms then rearrange, by 36.4 amu^½ Å in mass-weighted distance, and give 1.11 eV to phonons, which is more than that, so it gives off no light. Of that relaxation, 0.16 eV is the correction for the cell's size, mostly for the ions' polarisation beyond it. The motion and its forces are only those within the cell. An atom moves by 1.5 Å or more, even to the nearest copy of the final structure. By the forces that set off that motion, the phonons' mean energy is 17 meV, and so the Huang–Rhys factor is 66. The two states' parabolas cross 0.00 eV up, which is the classical barrier to capture without light. Any error in HSE06's gap passes into these energies. This capture is at the level (−1/−2), 1.39 eV above the valence-band top and 1.06 eV below the conduction-band bottom. That isn't among the levels above, since the state at a charge of −1 misses being stable by 0.03 eV where it comes nearest. In that state, with one unpaired electron and 83% of the atoms' spin on two Se, it has 5 Se at 2.96 to 3.16 Å and 1 Ge at 3.53 Å, where Ge had 4 Se at 2.36 Å (of which 1 Se is now 3.80 Å away), and lies 2.2 Å off the site, and one Se atom has moved 1.1 Å off its site.", "At a charge of +4, 0, −1 and −2 at least one starting structure didn't settle, or moved atoms too far out for this cell, and is left out. At a charge of −1 the search's last stage found a form 0.2 eV lower in PBEsol. It isn't counted, since it moved atoms too far out for this cell, may have distorted the crystal as a whole, or didn't settle in r²SCAN+rVV10, so such a state isn't ruled out, and the energy and levels at that charge may be off by as much.", "The charge +1 is stable by only 0.04 eV, which is within this method's error, so it may not be stable at all. HSE06 often makes so wide a gap too narrow, by a few tenths of an eV or, in the widest, by over 2 eV, so levels may lie further from one edge or both than is given, and one just inside the true gap may be missed.", "The search can miss holes that are trapped on separate anions, and the hybrid was given a further start for them only where its notes say so, on one choice of atoms. So a state with several holes may lie lower than any here, by some tenths of an eV or more, which would move or add levels on the valence band's side.", "At a charge of 0, +1 and +2 it has moved so far that it is really an interstitial beside a vacancy.", "This Ba has no valence electron left to give once the defect's charge is −2, so at 0 and +2 the further holes are on the host's atoms."], "on DD-RSH-CAM": ["Our DFT code then relaxed the perfect cell and nine of the defect's structures in DD-RSH-CAM, on the same lattice but without dispersion forces. The perfect cell's atoms moved by up to 0.02 Å, which gained 0.07 eV, and the defect's structures were given the same moves beforehand. The valence-band top and the gap of 2.85 eV are DD-RSH-CAM's by our DFT code for the crystal's own cell, whose atoms were relaxed likewise, but on a k-mesh and with its symmetry kept. That widened the gap by 0.09 eV. DD-RSH-CAM's share of exact exchange falls from 100% at short range to 14% at long range, which is the inverse of the crystal's electronic permittivity, and is half way between at 0.4 Å.", "The study in r²SCAN has these doubts. At a charge of −1 a lower form was found that couldn't be counted, so its energy and levels aren't settled. That charge may be the lowest in mid-gap, so the energy there isn't settled. The hybrid started only from its structures and what those became in the other hybrid, so a level beside a charge of −1 isn't settled here either.", "At each structure's end our DFT code searched for a lower electronic state, with the net spin free. The atoms were held in that search, so it can miss a state that is lower only once they have moved. For the states that count it found none more than 0.03 eV lower.", "At a charge of +1 the defect was also relaxed from the structure and spin that it has in HSE06, which gave no clearly lower state that it holds tightly.", "With r²SCAN+rVV10, VASP also relaxed the states that are stable or nearly so in a larger supercell, of 96 atoms whose images lie 15.1 Å apart, and corrected them likewise. That changed their energies by +0.33 eV at +4, +0.24 eV at +3, +0.16 eV at +2, +0.11 eV at +1, +0.28 eV at 0, −0.09 eV at −1 and 0.00 eV at −2. DD-RSH-CAM wasn't run in that cell, and its energies at those charges are given the same changes. A still larger cell might move a level by up to as much again, either way. Any other charge takes the change of the nearest one that was repeated without a trapped carrier. Where its own hole is spread and not trapped, that state takes the change of the one without it.", "As the Fermi level rises through the gap, the defect's charge seems to go from +4 to +2, then +1, then 0, then −2. (+4/+2) lies 0.16 eV above the valence-band top and 2.69 eV below the conduction-band bottom. It takes more than one electron at once, but there the charge +3 lies 0.07 eV higher, so near that a negative U isn't shown. (+2/+1) lies 0.77 eV above the valence-band top and 2.08 eV below the conduction-band bottom. (+1/0) lies 0.92 eV above the valence-band top and 1.93 eV below the conduction-band bottom. (0/−2) isn't settled, and came out 1.63 eV above the valence-band top and 1.23 eV below the conduction-band bottom. It takes more than one electron at once, but there the charge −1 lies 0.02 eV higher, so near that a negative U isn't shown.", "Counting from the valence-band top, the study from r²SCAN+rVV10's energies, in HSE06's gap of 2.4 eV, has (+2/+1) at 0.51 eV; (+1/0) at 0.71 eV; (0/−2) at 1.28 eV. That puts (+2/+1) 1.86 eV, (+1/0) 1.66 eV and (0/−2) 1.09 eV below HSE06's conduction-band bottom. Not all of that study's levels are settled.", "At a charge of −2, it has 4 Se at 3.04 Å, where Ge had 4 Se at 2.36 Å, and 4 Se atoms have moved 0.6 to 0.8 Å away from the defect's site. At a charge of 0, it has 6 Se at 3.01 to 3.35 Å, where Ge had 4 Se at 2.36 Å (of which 1 Se is now 4.17 Å away), and lies 3.0 Å off the site, and 3 Se atoms have moved 1.0 to 1.2 Å off their sites, and two Se have formed a bond of 2.35 Å. At a charge of +1, with one unpaired electron and 70% of the atoms' spin on two Se, it has 7 Se at 3.09 to 3.73 Å and 1 Ge at 3.71 Å, where Ge had 4 Se at 2.36 Å and 1 Ge at 3.77 Å, and lies 2.4 Å off the site, and one Se atom has moved 1.5 Å away from the defect's site, and two Se have formed a bond of 2.37 Å. At a charge of +2, it has 9 Se at 3.19 to 3.86 Å and 1 Ge at 3.80 Å, where Ge had 4 Se at 2.36 Å and 1 Ge at 3.77 Å, and lies 2.2 Å off the site, and one Se atom has moved 1.9 Å away from the defect's site, and two Se have formed a bond of 2.35 Å. At a charge of +4, it has 8 Se at 3.23 to 3.81 Å, where Ge had 4 Se at 2.36 Å (of which 1 Se is now 4.19 Å away), and lies 2.3 Å off the site, and one Se atom has moved 2.0 Å away from the defect's site, and two Se have formed a bond of 2.35 Å.", "The defect's own relaxation in DD-RSH-CAM gained 0.06 eV at +4, 0.05 eV at +3, 0.04 eV at +2, 0.09 eV at +1, 0.06 eV at 0, 0.03 eV at −1 and 0.02 eV at −2.", "The following capture's numbers are only for information, and aren't settled, since one of its two states isn't counted as stable. At a charge of −1 the defect can capture an electron from the conduction-band bottom, which frees 1.25 eV. The atoms then rearrange, by 36.4 amu^½ Å in mass-weighted distance, and give 1.12 eV to phonons, so the emission peaks at 0.13 eV. Of that relaxation, 0.16 eV is the correction for the cell's size, mostly for the ions' polarisation beyond it. The motion and its forces are only those within the cell. An atom moves by 1.5 Å or more, even to the nearest copy of the final structure. By the forces that set off that motion, the phonons' mean energy is 17 meV, and so the Huang–Rhys factor is 66. That makes the band 0.33 eV wide at half its height in the cold, and 0.58 eV at 300 K. The two states' parabolas cross 0.00 eV up, which is the classical barrier to capture without light. Any error in DD-RSH-CAM's gap passes into these energies. This capture is at the level (−1/−2), 1.60 eV above the valence-band top and 1.25 eV below the conduction-band bottom. That isn't among the levels above, since the state at a charge of −1 misses being stable by 0.02 eV where it comes nearest. In that state, with one unpaired electron and 84% of the atoms' spin on two Se, it has 5 Se at 2.97 to 3.17 Å and 1 Ge at 3.54 Å, where Ge had 4 Se at 2.36 Å (of which 1 Se is now 3.82 Å away), and lies 2.2 Å off the site, and one Se atom has moved 1.1 Å off its site.", "At a charge of +4, 0, −1 and −2 at least one starting structure didn't settle, or moved atoms too far out for this cell, and is left out. At a charge of +4 even the tetrahedra far from the defect turn, though they keep their bonds, so the energy there depends more than usual on the cell's size. At a charge of −1 the search's last stage found a form 0.2 eV lower in PBEsol. It isn't counted, since it moved atoms too far out for this cell, may have distorted the crystal as a whole, or didn't settle in r²SCAN+rVV10, so such a state isn't ruled out, and the energy and levels at that charge may be off by as much. That near the valence-band top, and at so high a charge, (+4/+2) may not lie in the gap at all, given the error of the correction for the cell's size.", "The charge +1 is stable by only 0.08 eV, which is within this method's error, so it may not be stable at all.", "The search can miss holes that are trapped on separate anions, and the hybrid was given a further start for them only where its notes say so, on one choice of atoms. So a state with several holes may lie lower than any here, by some tenths of an eV or more, which would move or add levels on the valence band's side.", "At a charge of 0, +1, +2 and +4 it has moved so far that it is really an interstitial beside a vacancy.", "This Ba has no valence electron left to give once the defect's charge is −2, so at 0, +2 and +4 the further holes are on the host's atoms."]}, "run_times": ["HSE06 single point, with a search for lower states, in our DFT code, 2 runs (48 atoms): 146 to 185 s each on 8 vCPUs (AMD EPYC, Intel Xeon).", "HSE06 relaxation, with a search for lower states, in our DFT code, 11 runs (48 atoms): 101 to 1,266 s each on 8 vCPUs (AMD EPYC, Intel Xeon).", "HSE06 band edges of the host in our DFT code (6 atoms): 10 s on 16 vCPUs (AMD EPYC).", "HSE06 relaxation of the host's own cell in our DFT code (6 atoms): 11 s on 8 vCPUs (AMD EPYC).", "HSE06 band edges of the host in our DFT code (6 atoms): 81 s on 8 vCPUs (Intel Xeon).", "DD-RSH-CAM single point, with a search for lower states, in our DFT code, 2 runs (48 atoms): 196 to 253 s each on 8 vCPUs (AMD EPYC, Intel Xeon).", "DD-RSH-CAM relaxation, with a search for lower states, in our DFT code, 12 runs (48 atoms): 168 to 1,951 s each on 8 vCPUs (AMD EPYC, Intel Xeon).", "DD-RSH-CAM band edges of the host in our DFT code (6 atoms): 13 s on 16 vCPUs (AMD EPYC).", "DD-RSH-CAM relaxation of the host's own cell in our DFT code (6 atoms): 17 s on 8 vCPUs (AMD EPYC).", "DD-RSH-CAM band edges of the host in our DFT code (6 atoms): 32 s on 8 vCPUs (Intel Xeon).", "HSE06 single point of a reference in our DFT code, 2 runs (1 to 2 atoms): 9 to 16 s each on 8 vCPUs (AMD EPYC).", "r²SCAN+rVV10 single point, with a search for lower states, in our DFT code, 5 runs (48 atoms): 47 to 183 s each on 8 vCPUs (AMD EPYC, Intel Xeon).", "r²SCAN+rVV10 single point of a reference in our DFT code, 2 runs (1 to 2 atoms): 3 to 5 s each on 8 vCPUs (AMD EPYC, Intel Xeon).", "G₀W₀ of the host in our DFT code (6 atoms): 13 s on 16 vCPUs (AMD EPYC).", "G₀W₀ of a doped supercell in our DFT code (48 atoms): 70 s on 16 vCPUs (AMD EPYC)."]}